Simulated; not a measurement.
{"formula": "FrAmTe4", "space_group": "P4/nbm", "property": "electric field gradients and quadrupole couplings", "method": {"name": "r²SCAN+rVV10", "program": "dft", "known_error": "In our tests on 74 crystals, none a known magnet or with a U, 83 quadrupole couplings lay typically 10% from the measured ones, but small ones can be far off, and in four salts with nearly degenerate d orbitals Fe's Mössbauer splittings were mostly 1.6 to 3 times too large."}, "notes": ["The gradients are for atoms at rest. Vzz is the tensor's principal value of largest size.", "Spin–orbit coupling is left out, which can move the gradients at and beside Am and Te. In our tests it moved some heavy elements' by next to nothing, and Bi's in Bi₂Se₃ by over half.", "We haven't compared a gradient at Fr with measurement, so the known error doesn't cover it.", "The gradients are those of the magnetic state, whose order, uneven filling of the orbitals or slight distortion can give a site a gradient or an asymmetry that the structure's symmetry forbids. Where it makes a site's atoms differ, the largest is given.", "The remaining notes are on the crystal's structure and ground state.", "Nearly all the compounds of Am and Fr from which the hull is built are copies of like elements' compounds, so a missing competing phase is likelier than usual.", "A partly filled 5f shell has several states in r²SCAN, and a calculation can end in one that is up to 0.1 eV per atom above the lowest, with another gap and another ranking of the magnetic orders. In our tests, r²SCAN's volumes for metals with moments on americium ran from 4 to 15% too large. In our tests against measurement, r²SCAN bound trivalent americium too weakly, by about 0.8 eV for each Am atom, and tetravalent by 0.4. So it can make americium divalent where it really isn't.", "The ground state's moments on americium are the spins alone, without the orbital moments that spin–orbit coupling brings. In trivalent americium, the usual kind, the orbital moment cancels the spin, so americium may really have no moment.", "DFT can miss strong correlation in the 5f bands of americium, so the real states at the Fermi level may be quite different.", "r²SCAN+rVV10 can give a metal moments that are too large, or that the real one lacks, and can choose the wrong order."], "caution": "Some of these results are doubtful; see the notes after them.", "values": {"sites": {"Fr": {"Vzz_1e21_V_per_m2": -18.3, "asymmetry": 0.05, "Vzz_axis": "along c"}, "Am": {"Vzz_1e21_V_per_m2": null}, "Te": {"Vzz_1e21_V_per_m2": 66.3, "asymmetry": 0.45}}}, "structure": {"origin_choice": 2, "cell": {"a": 6.851, "c": 9.852}, "sites": [["Fr", "2a", 0.25, 0.25, 0], ["Am", "2b", 0.25, 0.25, 0.5], ["Te", "8m", 0.106, 0.894, 0.3028]], "relaxed_in": "r²SCAN+rVV10", "starting_structure": "a guess, made by putting other elements into another crystal's structure, with its cell estimated from like compounds, by learned potentials and a fit to DFT's volumes"}, "ground_state": {"method": "r²SCAN+rVV10", "program": "dft", "energy_above_hull_meV_per_atom": 10, "magnetic_order": "antiferromagnetic", "kind_of_order_is_decided_in_this_method": false}, "notes_on_the_results": {"notes": ["In 10²¹ V/m², Vzz comes out as −3.96 (asymmetry 0.61) at Am. That isn't given as a value, since the f shell may be partly filled, and this calculation can't be relied on for which of its orbitals are filled.", "At Te, a coarser mesh of k-points may change the gradient by up to a quarter, or by 0.04 × 10²¹ V/m² where it is small.", "The remaining notes are on the crystal's structure and ground state.", "The magnetic order is undecided, since the lowest states are too close to rank with confidence.", "In its magnetic order, a distortion strains the crystal by up to 0.3%, which is averaged out in the structure that is given.", "Spin–orbit coupling takes the ground state's density of states at the Fermi level from 0.49 to 0.88 per eV per atom. So large a change may come from a sharp peak, and is then unreliable."]}, "run_times": {"this_property": ["r²SCAN+rVV10 single point with electric field gradients, 2 runs (24 atoms, spin-polarised): 2.3 min (96 k-points) and 5.4 min (200 k-points) on 16 vCPUs (Intel Xeon)."]}}